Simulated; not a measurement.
{"formula": "Pr12Re5C15", "space_group": "P-62m", "property": "orbital make-up of the electronic states", "method": {"name": "r²SCAN, with Löwdin's projections of the states", "program": "our DFT code", "known_error": "In our tests on 61 crystals, our DFT code and VASP agreed within 0.05 eV on a centre and 1 point on a share nine times in ten, but another choice of orbitals often changes a share by 10 to 60% of itself, and typically moves a centre by 0.1 eV, or by 0.3 for an early metal's d and 0.7 for a metal's p."}, "notes": ["Our DFT code projects the states on free atoms' orbitals, made orthogonal by Löwdin's method, and our own script averages over energy, so counts and shares are approximate.", "A shell's centre is the mean energy of the middle 80% of its filled states, over all its element's atoms, and its marks are the means around their 10% and 90% points. Its count includes its share of the bonds, so a formally empty shell has one too.", "Energies are from the Fermi level, and states are counted down to −12 eV, or −17 for Pr 5d and C 2p. A shell may have gaps between its marks, so its centre is a mean and needn't be a level. Weight in a distant band can pull a mark far out, and the centre too.", "Densities of states are of both spins, and are converged to about 5%, except beside narrow peaks and in dips. Those at the Fermi level are averaged over about 0.1 eV, so beside a steep edge they take in its tail.", "The rest of the states lies in shells that aren't named, such as most elements' outer s, or in no orbital, as between the atoms. Most metals' empty p shells aren't projected on, so their neighbours' counts and shares take in part of that weight.", "The d shell of Pr is wide enough to take in part of the neighbours' states, so its weight in the filled states and at the Fermi level can be too high.", "These states are calculated without spin–orbit coupling, which would split Re 5d.", "The remaining notes are on the crystal's structure and ground state.", "Pr is calculated as trivalent, with its 4f electrons held in the core, so their moment and levels are left out. Its PAW file is pslibrary's, regenerated with an added f projector that was set by agreement with VASP.", "The ground state's values with spin–orbit coupling are our DFT code's without it, plus the changes that VASP finds in r²SCAN, since our DFT code can't add it with our PAW files that hold 4f electrons in the core."], "values": {"filled_shells": {"Pr 5d": {"electrons_per_atom": 2.0, "centre_eV": -2.93, "lower_mark_eV": null, "upper_mark_eV": -0.8}, "Re 5d": {"electrons_per_atom": 5.6, "centre_eV": -3.43, "lower_mark_eV": -7.6, "upper_mark_eV": -1.3}, "C 2p": {"electrons_per_atom": 3.2, "centre_eV": -3.65, "lower_mark_eV": -6.4, "upper_mark_eV": -1.5}}, "states_at_the_fermi_level_per_eV_per_atom": 0.21, "mean_states_per_eV_per_atom_in_ranges_from_the_fermi_level": {"−1.5 to 0 eV": 0.33, "−0.3 to 0 eV": 0.13, "0 to 0.3 eV": 0.36, "0 to 1.5 eV": 0.44}, "shares_at_the_fermi_level_percent": {"Pr 5d": 60, "C 2p": 17, "Re 5d": 16, "the rest": 7}, "states_at_the_fermi_level_per_eV_per_atom_of_its_element": {"Pr 5d": 0.33, "Re 5d": 0.22, "C 2p": 0.077}}, "structure": {"cell": {"a": 11.079, "c": 5.408}, "sites": [["Pr", "3f", 0.2058, 0, 0], ["Pr", "3f", 0.5786, 0, 0], ["Pr", "6k", 0.1868, 0.4577, 0.5], ["Re", "2c", "1/3", "2/3", 0], ["Re", "3g", 0.8468, 0, 0.5], ["C", "3g", 0.2036, 0, 0.5], ["C", "3g", 0.5515, 0, 0.5], ["C", "3g", 0.6733, 0, 0.5], ["C", "6j", 0.1905, 0.4771, 0]], "relaxed_in": "r²SCAN", "starting_structure": "a calculated one from the Materials Project"}, "ground_state": {"method": "r²SCAN", "program": "our DFT code", "energy_above_hull_meV_per_atom": 0, "magnetic_order_without_4f_moments": "none"}, "notes_on_the_results": {"notes": ["Part of Pr 5d lies far down, among the s bands, which pull its lower mark down to −8.1 eV, so that isn't given as a value.", "Within 1.5 eV of the Fermi level the density of states, per eV and atom and averaged over about 0.1 eV, is highest (0.74) at −1.40 eV. It stays above half of that from −2.78 to −1.12 eV, which reaches beyond those 1.5 eV. Within 1.5 eV of the Fermi level it is lowest (0.11) at −0.15 eV."]}, "run_times": {"this_property": ["Our DFT code, r²SCAN single point with density of states (32 atoms, 112 k-points, 588-point k-mesh for the density of states): 2.3 min on 16 vCPUs (AMD EPYC)."]}}